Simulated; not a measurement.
{"formula": "Y2Nb3Si4", "space_group": "P4_12_12", "property": "relaxed structure and formation energy", "method": {"name": "r²SCAN", "program": "dft", "known_error": "On alloys and other crystals with few anions or none in our tests, it missed measured formation enthalpies by 0.05 eV per atom and volumes by 1.5% on average. Its competing phases and elements may have used one too. Put on one zero, their energies agreed within 0.13 meV per atom in nine of ten, but about one magnetic run in fifty ended in another state."}, "notes": ["A learned potential took the relaxation's first steps, and DFT finished it. No distortion of lower symmetry was looked for, except any that an order of spins or orbitals brings, so the crystal may be unstable against one.", "The hull is built from a list of measured and predicted phases of these elements, in the same method. Most of those were relaxed by a learned potential and then loosely by DFT, which in a few left the potential's cell as it was.", "In our tests the cohesive energies of 22 transition metals missed by 0.4 eV per atom on average, and a compound carries its elements' errors in proportion.", "The states at the Fermi level are averaged over about 0.1 eV.", "A label such as Nb1 counts that element's sites, in the structure's order."], "values": {"formation_energy_eV_per_atom": -0.869, "energy_above_hull_meV_per_atom": 0, "cohesive_energy_eV_per_atom": 6.0, "band_gap_eV": 0.0, "states_at_fermi_level_per_eV_per_atom": 0.37, "unenhanced_sommerfeld_coefficient_mJ_per_K2_per_mol_of_atoms": 0.87, "density_g_per_cm3": 5.82, "volume_Å3_per_atom": 18.04, "magnetic_order": "none", "dimensions_of_bonding": 3, "is_polar": false, "nearest_neighbours_Å": {"Si–Si": 2.49, "Nb–Si": 2.59, "Y–Si": 2.84}, "neighbours": {"Y": "7 Si at 2.84 to 3.12 Å, 4 Nb (1 at 3.31, 1 at 3.32 and 2 at 3.40 Å) and 3 Y (1 at 3.50 and 2 at 3.63 Å)", "Nb1": "6 Si (2 at 2.73, 2 at 2.78 and 2 at 2.81 Å), 4 Nb (2 at 3.03 and 2 at 3.05 Å) and 4 Y (2 at 3.31 and 2 at 3.32 Å)", "Nb2": "6 Si at 2.59 to 2.74 Å, 2 Nb at 3.03 and 3.05 Å and 2 Y at 3.40 Å", "Si1": "1 Si at 2.49 Å, 5 Nb at 2.59 to 2.78 Å and 3 Y (2 at 2.88 and 1 at 2.96 Å)", "Si2": "1 Si at 2.49 Å, 4 Nb at 2.62 to 2.81 Å and 4 Y at 2.84 to 3.12 Å"}, "lowest_mixture_of_other_formulas": [{"formula": "Nb5Si3", "space_group": "I4/mcm", "share_of_atoms": 0.508, "formation_energy_eV_per_atom": -0.738, "structure_is_from": "the Materials Project"}, {"formula": "YSi", "space_group": "Cmcm", "share_of_atoms": 0.444, "formation_energy_eV_per_atom": -0.9, "structure_is_from": "the Materials Project"}, {"formula": "NbSi2", "space_group": "P6_422", "share_of_atoms": 0.048, "formation_energy_eV_per_atom": -0.535, "structure_is_from": "the Materials Project"}], "energy_above_that_mixture_meV_per_atom": -69}, "structure": {"cell": {"a": 7.054, "c": 13.047}, "sites": [["Y", "8b", 0.001, 0.3413, 0.0327], ["Nb", "4a", 0.6722, 0.6722, 0], ["Nb", "8b", 0.0087, 0.1523, 0.6263], ["Si", "8b", 0.047, 0.7068, 0.9373], ["Si", "8b", 0.134, 0.2044, 0.817]], "relaxed_in": "r²SCAN", "before_relaxation": {"source": "a calculated one from the Materials Cloud three-dimensional crystals database, as copied in the data set Massive Atomic Diversity", "space_group": "P4_12_12", "cell": {"a": 6.995, "c": 12.939}, "sites": [["Y", "8b", 0.0012, 0.3404, 0.0324], ["Nb", "4a", 0.6717, 0.6717, 0], ["Nb", "8b", 0.008, 0.1526, 0.6263], ["Si", "8b", 0.0458, 0.706, 0.9367], ["Si", "8b", 0.1341, 0.2045, 0.8175]]}}, "notes_on_the_results": {"notes": ["The formation energy is relative to hcp Y (ferromagnetic in r²SCAN, unlike the real metal; the moments lower it by about 40 meV per atom), bcc Nb and diamond Si.", "Another structure of this formula, one from Alexandria in space group P2_1/c, lies 2 meV per atom above the crystal, which counts as a tie, and has nearly the same volume.", "No lower state came from starting with parallel spins."]}, "run_times": {"relaxation_and_ground_state": ["The learned potential PET-MAD, first guess at the structure, which DFT may not use (36 atoms): 12 s on 4 vCPUs (Intel Xeon).", "r²SCAN single point (36 atoms, 16 k-points, spin-polarised): 46 s on 4 vCPUs (AMD EPYC).", "r²SCAN single point, 4 runs (36 atoms): from 12 s (75 k-points, light settings) to 27 s (75 k-points, spin-polarised, light settings) on 16 vCPUs (AMD EPYC), summing to 90 s.", "r²SCAN relaxation (36 atoms, 64 k-points, 6 steps): 50 s on 16 vCPUs (AMD EPYC).", "r²SCAN single point with band energies (36 atoms, 64 k-points, bands at 63 k-points): 69 s on 16 vCPUs (AMD EPYC).", "Together these used 60 vCPU-minutes."]}}